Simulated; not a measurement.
{"formula": "Ag2Ga2Te3S", "space_group": "C2", "property": "lattice thermal conductivity", "of": {"temperature_K": 300}, "method": {"name": "the phonons' Boltzmann equation with three-phonon, four-phonon and isotope scattering, and wave-like tunnelling between branches, on forces from r²SCAN+rVV10", "program": "The DFT code, phono3py 4.13 and FourPhonon 1.3, with our own scripts for the force constants", "known_error": "In our test of r²SCAN near 300 K on 7 crystals with such strongly damped phonons, it was typically a factor of 1.4 from the measured value, and mostly too low."}, "notes": ["Te and S are ordered here on sites with like surroundings, over which a real sample may mix them at random. The conductivity is the ordered model's. Scattering by disorder is left out, so the disordered alloy's may be several times lower, above all where it mixes unlike masses.", "The conductivity is a mean over directions, for the perfect lattice as it is at 0 K, whether or not that survives to this temperature.", "The force constants were fitted to the forces in 178 randomly displaced supercells, with Born charges found by perturbation theory with r²SCAN.", "The strongest bonds set the cubic forces' share, which says little of a loosely held atom.", "The carriers' medians are weighted by the heat that each mode carries, and that of the free path needn't be the product of the other two. These medians follow whichever modes still carry the heat, so more scattering can raise them.", "Branches are counted from the lowest at each wavevector.", "The phonons' mesh has 1,430 wavevectors, and a listed mode's share of the heat is that of all its equivalent wavevectors together. The modes nearest Γ also stand for the longer waves that the mesh misses, so their shares, and those of the lowest frequencies, depend on the mesh. The four-phonon rates are sampled at random, so the lifetime and share of a mode that is scattered mostly that way can be far off.", "Tunnelling between branches is in the conductivity, and is left out of the shares of the heat and of the medians.", "The grains' walls are taken to scatter every phonon. The values by axis within one grain have the bulk crystal's tunnelling.", "An element's sites are numbered in the order in which the structure lists them.", "Wavevectors q are in the reciprocal axes of the conventional cell.", "The values leave out spin–orbit coupling.", "The remaining notes are on the crystal's structure and ground state.", "r²SCAN+rVV10 puts Cu's and Ag's filled d levels too high, so such a compound's gap is typically 0.6 to 1.1 eV too narrow, and can close.", "With spin–orbit coupling a gap in r²SCAN+rVV10 is usually too narrow, so it needn't be nearer the real one than the gap without."], "caution": "Some of these results are doubtful; see the notes after them.", "structure": {"cell": {"a": 12.958, "b": 6.262, "c": 6.096, "beta": 116.7}, "sites": [["Ag", "4c", 0.1103, 0, 0.8224], ["Ga", "4c", 0.1204, 0.469, 0.3841], ["Te", "2a", 0, 0.7094, 0], ["Te", "4c", 0.2462, 0.2209, 0.2574], ["S", "2b", 0, 0.276, 0.5]], "relaxed_in": "r²SCAN+rVV10", "starting_structure": "a calculated one, made by putting other elements into a structure from the Materials Project or the Crystallography Open Database and relaxing it with the learned potential PET-OMat"}, "values": {"conductivity_W_per_m_K": 0.74, "conductivity_by_axis_W_per_m_K": {"a": 0.77, "b": 0.82, "c": 0.72}, "principal_conductivities_W_per_m_K": [0.58, 0.81, 0.82], "isotopically_pure_conductivity_W_per_m_K": 0.74, "conductivity_in_100_nm_grains_W_per_m_K": 0.58, "conductivity_by_axis_within_one_100_nm_grain_W_per_m_K": {"a": 0.62, "b": 0.61, "c": 0.57}, "frequency_below_which_heat_is_carried_in_100_nm_grains_cm-1": {"50%": 35, "90%": 90}, "percent_of_heat_by_the_lowest_three_branches_in_100_nm_grains": 51, "lattice_thermal_diffusivity_mm2_per_s": 0.52, "isochoric_heat_capacity_MJ_per_m3_K": 1.43, "heat_carriers": {"median_free_path_nm": 11, "median_speed_km_per_s": 1.5, "median_lifetime_ps": 7.1, "percent_of_heat_capacity_that_carries_half_the_heat": 0.92}, "frequency_below_which_heat_is_carried_cm-1": {"50%": 26, "90%": 83}, "percent_of_heat_by_frequency_cm-1": {"0 to 20": 39, "20 to 40": 27, "40 to 60": 16, "60 to 80": 6, "80 to 100": 5, "100 to 120": 1, "over 120": 5}, "percent_of_heat_by_branch": {"1": 22, "2": 29, "3": 10, "4": 8, "5": 9, "6": 3, "7 to 24": 19}, "modes_that_carry_the_most_heat": [{"branch": 2, "at": "q = (0, 1/11, 0)", "equivalent_wavevectors": 2, "frequency_cm-1": 10, "speed_km_per_s": 2.0, "lifetime_ps": 130, "percent_of_heat": 4.1}, {"branch": 2, "at": "q = (0, 1/11, 1/13)", "equivalent_wavevectors": 4, "frequency_cm-1": 12, "speed_km_per_s": 2.1, "lifetime_ps": 52, "percent_of_heat": 2.9}, {"branch": 1, "at": "q = (1/5, 1/11, −1/13)", "equivalent_wavevectors": 4, "frequency_cm-1": 11, "speed_km_per_s": 1.7, "lifetime_ps": 64, "percent_of_heat": 2.4}, {"branch": 2, "at": "q = (1/5, 0, −1/13)", "equivalent_wavevectors": 2, "frequency_cm-1": 13, "speed_km_per_s": 2.1, "lifetime_ps": 63, "percent_of_heat": 2.2}, {"branch": 1, "at": "q = (1/5, 0, −1/13)", "equivalent_wavevectors": 2, "frequency_cm-1": 6, "speed_km_per_s": 1.3, "lifetime_ps": 140, "percent_of_heat": 1.9}, {"branch": 2, "at": "q = (1/5, 1/11, −1/13)", "equivalent_wavevectors": 4, "frequency_cm-1": 12, "speed_km_per_s": 1.5, "lifetime_ps": 65, "percent_of_heat": 1.9}, {"branch": 2, "at": "q = (1/5, 0, 0)", "equivalent_wavevectors": 2, "frequency_cm-1": 12, "speed_km_per_s": 1.9, "lifetime_ps": 63, "percent_of_heat": 1.8}, {"branch": 1, "at": "q = (0, 1/11, 0)", "equivalent_wavevectors": 2, "frequency_cm-1": 9, "speed_km_per_s": 1.7, "lifetime_ps": 81, "percent_of_heat": 1.8}], "heat_capacity_weighted_anharmonic_linewidth_percent_of_frequency": 4.2, "cubic_forces_at_classical_thermal_displacements_percent_of_harmonic": 23, "four_phonon_percent_of_heat_carrying_phonons_scattering": 28, "tunnelling_percent_of_conductivity": 13}, "ground_state": {"method": "r²SCAN+rVV10", "program": "dft", "energy_above_hull_meV_per_atom": 20, "magnetic_order": "none"}, "notes_on_the_results": {"notes": ["The direction of the lowest principal value lies 24° from the normal to a and b.", "The conductivity would be 40% higher without four-phonon scattering, and 1% lower in the relaxation-time approximation.", "Our own correction for the longest sound waves, which phono3py's mesh samples poorly, gives 11% of the conductivity.", "Tunnelling isn't calculated again for the mean values without four-phonon scattering, with one isotope of each element and in grains, but is held at 0.09 W/(m K).", "By the fitted force constants, the lowest optical mode at Γ is 23 cm⁻¹, with 63% of its kinetic energy on Ag and 30% on Te (21% on Te2); and the lowest mode of the waves that double the cell, at the zone-boundary point q = (1, 0, 0), is 26 cm⁻¹, with 63% of its kinetic energy on Ag and 36% on Te (27% on Te2). Under 40 cm⁻¹ the fit can be off by tens of cm⁻¹, and can hide a weak instability.", "At 300 K its phonons are strongly damped. Heat then also shifts their frequencies, which is left out, and can change the value by a third or more.", "A separate calculation of its harmonic spectrum, by frozen waves, found no imaginary mode at its own wavevectors."]}, "run_times": {"this_property": ["Drawing of randomly displaced supercells: 1 s on 4 vCPUs (AMD EPYC).", "r²SCAN+rVV10 single point, 162 runs: from 9 s (40 atoms, 6 k-points) to 24 s (40 atoms, 9 k-points) on 16 vCPUs (AMD EPYC), summing to 35 min.", "r²SCAN+rVV10 single point, 20 runs (24 atoms, 9 k-points): 22 to 30 s each on 4 vCPUs (AMD EPYC), summing to 9.0 min.", "r²SCAN DFPT permittivity and Born charges with their ground state (8 atoms, 120 k-points, 7×7×7 k-mesh for the density and further k-points of its own for the field's response): 2.2 min on 16 vCPUs (AMD EPYC).", "phono3py and FourPhonon, phonon Boltzmann transport with three-phonon scattering and randomly sampled four-phonon processes, after a fit of force constants to given forces (8 atoms, 1,430 three-phonon q-points): 5.0 min on 16 vCPUs (AMD EPYC).", "Together these used 12 vCPU-hours."]}}